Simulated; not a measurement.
{"material": "amorphous SiO₂/largely crystalline HfO₂ with an oxide layer of 75% Ag and 25% B", "family": "dipole layers between amorphous silica and largely crystalline hafnia", "design": {"dopant": "B", "codopant": "Ag", "share": 75}, "added_cations_1e14_per_cm2": {"Ag": 5.44, "B": 1.81}, "method": "Learned potentials made this structure. NEP89 quenched the two films, and PET-MAD relaxed them, and then, with every mass set to 25 u, melted the middle of the stack at 5000 K, held it at 3200 K for 4.5 ps, cooled it to 1400 K in 9 ps and then to 100 K, and relaxed it. r²SCAN at 500 eV (PAW, Γ point, dipole correction) then relaxed it for up to 12 steps, towards 0.12 eV/Å. Atoms tagged 0 stayed where the potentials put them, and those tagged 2 moved as one body. The undoped stacks' and crystalline oxides' values were calculated beforehand in the DFT code, with the same PAW files. A threshold shift is the vacuum step of a blank, which is the same stack with a layer of HfO₂, less this stack's.", "check_against_measurements": "This method missed its check: for six elements, differences between mean shifts were 0.32 V off, where 0.25 was allowed and predicting no change gives 0.44. That supports a large change's direction, and not its size. The other quantities are unchecked. No measured shift was compared for Ag. No measured shift was compared for B.", "limits": "There is no silicon channel, gate metal or fixed charge, and the layer was put at the interface by hand. The potentials have no explicit long-range electrostatics. PET-MAD's energies favour large dipoles more than r²SCAN's do, so it probably exaggerates differences between layers. The slab's free faces can set its gap. The melt's height is fixed by an assumed volume for each oxide, which the added thickness mostly repeats.", "note": "This is one small glass. Its step scatters from glass to glass by 0.6 to 1.2 V, depending on the layer, so only the mean of many is a prediction. A state's shares are as the DFT code divides it among the atoms, and another division would give other shares.", "zero_of_the_shifts": "The blank only adds HfO₂ to HfO₂, which should shift nothing, yet its vacuum step lies 0.26 ± 0.05 V from that of the stack with no layer, for an unknown cause. So the zero of these shifts is unsure by about that much, and those from the blank were mostly more negative than the measured ones.", "threshold_shift_of_all_cells_V": {"mean": -0.777, "standard_error": 0.094, "cells": 124, "mean_from_the_stack_with_no_layer": -0.51}, "r2SCAN": {"vacuum_step_hafnia_less_silica_eV": -1.349, "slab_gap_eV": 2.619, "highest_filled_state_shares": {"O": 0.42, "Si": 0.0, "Hf": 0.01, "B": 0.01, "Ag": 0.55}, "lowest_empty_state_shares": {"O": 0.46, "Si": 0.04, "Hf": 0.08, "B": 0.01, "Ag": 0.42}, "threshold_shift_V": -0.079, "largest_force_left_eV_per_angstrom": 0.149, "dopants": {"Ag": {"effective_coordination_number": 3.53, "oxygen_bond_angstrom": 2.377, "share_of_its_oxygens_on_Si": 0.63, "share_of_its_oxygens_on_Hf": 0.58}, "B": {"effective_coordination_number": 2.97, "oxygen_bond_angstrom": 1.368, "share_of_its_oxygens_on_Si": 0.5, "share_of_its_oxygens_on_Hf": 0.33}}, "Si_O_Si_bridges": 43, "oxygens_on_one_Si": 11, "O_O_bonds": 0}, "structure_from_the_learned_potentials": {"cell_angstrom": [10.5, 10.5, 29.0], "elements": "O Si Si Si O O O Si O O O Si Si O Si O Si Si Si O Si O O Si O O O Si Si O O O O O Si O O Si O O Si O O O O Si O O Si O O O O Si O Si O O O Si Si O O Si O O O O O O O O O O O O O O O Hf O O O Hf O O O Hf O O Hf O Hf O O O O Hf O O O Hf O O Hf O O Hf Hf Hf O O O Hf O Hf O O O O O Hf Hf Hf Hf O O O Hf Hf O O Hf O O O Hf Hf Hf O Hf O O O B O O O O Ag O Ag Ag O Ag Ag Ag B", "tags": "00111100000110111001000110100110001110100111110011010100111110001101111012212111111212121221211121122221122121122121221212122111122212221121222111111111111111", "positions_angstrom": [[3.377, 3.662, 6.133], [4.443, 4.417, 7.117], [7.262, 6.69, 9.208], [3.86, 1.64, 12.137], [9.202, 6.483, 11.661], [3.563, 4.748, 13.502], [4.053, 10.207, 8.582], [3.452, 9.07, 7.579], [10.32, 10.194, 5.947], [0.429, 7.787, 7.23], [9.6, 4.135, 7.445], [5.575, 8.236, 12.442], [4.919, 10.159, 10.052], [0.727, 4.237, 5.49], [2.836, 4.809, 14.983], [3.979, 0.355, 11.168], [9.601, 9.151, 15.118], [1.226, 7.245, 8.579], [0.24, 4.218, 8.563], [2.405, 3.274, 15.337], [5.361, 7.169, 7.062], [0.87, 9.965, 8.402], [9.397, 2.346, 5.456], [9.574, 7.763, 10.716], [0.759, 1.3, 10.225], [4.699, 8.564, 6.675], [8.106, 2.247, 10.745], [9.644, 3.925, 5.858], [10.428, 0.563, 9.077], [8.974, 9.919, 13.804], [8.985, 0.058, 9.61], [4.219, 6.012, 6.994], [7.773, 5.666, 8.089], [6.551, 6.678, 6.07], [1.257, 2.413, 11.281], [4.458, 2.817, 11.158], [9.904, 3.971, 9.926], [0.819, 9.331, 6.902], [4.468, 1.576, 13.623], [2.749, 7.837, 8.417], [1.814, 3.294, 6.336], [8.386, 7.798, 9.598], [2.252, 1.813, 12.385], [7.02, 7.421, 12.467], [6.066, 5.137, 12.772], [4.511, 5.558, 12.478], [6.019, 4.172, 6.725], [0.948, 5.666, 8.675], [7.759, 0.687, 10.464], [6.309, 0.492, 9.772], [9.992, 1.498, 7.824], [9.675, 9.023, 11.732], [1.41, 1.772, 5.926], [3.687, 3.913, 10.218], [2.364, 9.515, 6.451], [7.235, 5.285, 6.58], [5.442, 9.199, 13.724], [2.087, 3.572, 10.475], [0.525, 7.743, 9.982], [9.116, 3.411, 11.239], [7.464, 5.853, 11.988], [4.112, 3.984, 8.642], [5.928, 7.349, 8.589], [10.37, 1.303, 6.242], [6.92, 5.759, 10.458], [10.43, 2.902, 12.105], [1.483, 3.366, 7.934], [7.758, 10.446, 11.914], [5.368, 8.821, 10.894], [8.291, 4.376, 12.227], [4.01, 5.316, 10.941], [8.346, 4.826, 5.463], [5.021, 9.126, 19.23], [3.44, 5.401, 21.726], [10.439, 0.15, 21.723], [8.708, 1.472, 19.906], [6.939, 7.928, 21.536], [5.233, 3.928, 18.855], [0.213, 6.845, 17.647], [3.468, 7.835, 19.514], [10.342, 9.716, 18.762], [5.077, 0.182, 16.284], [2.11, 0.496, 16.024], [10.44, 3.927, 23.112], [1.511, 5.752, 14.772], [8.688, 2.633, 23.483], [8.804, 3.989, 19.317], [1.689, 1.263, 22.006], [9.343, 10.295, 16.227], [5.188, 7.885, 23.492], [3.44, 3.925, 23.109], [2.396, 9.087, 18.434], [5.191, 1.262, 22.006], [7.356, 4.401, 16.733], [1.712, 6.874, 19.945], [1.811, 3.921, 19.17], [3.438, 2.674, 21.523], [8.835, 0.416, 18.03], [7.096, 1.627, 17.912], [1.693, 5.073, 23.543], [3.439, 0.147, 21.72], [8.689, 6.519, 22.023], [1.689, 2.633, 23.477], [8.776, 7.771, 15.426], [10.395, 6.58, 15.786], [8.69, 10.33, 23.54], [10.44, 5.403, 21.731], [6.717, 7.749, 19.15], [10.438, 9.182, 23.119], [1.64, 0.359, 17.951], [0.598, 8.511, 15.019], [5.189, 2.632, 23.478], [10.432, 2.678, 21.525], [5.478, 4.837, 17.041], [5.19, 5.072, 23.542], [10.475, 7.801, 19.31], [10.43, 7.93, 21.537], [8.687, 7.886, 23.498], [9.458, 4.844, 15.749], [6.938, 2.676, 21.524], [4.358, 7.152, 12.679], [8.689, 1.266, 22.009], [7.144, 2.942, 19.423], [5.192, 6.514, 22.02], [6.941, 3.925, 23.111], [8.617, 7.113, 19.748], [7.319, 9.563, 18.369], [5.028, 3.123, 16.088], [5.513, 0.305, 18.199], [3.44, 9.181, 23.115], [6.941, 5.401, 21.728], [1.691, 10.328, 23.537], [0.048, 2.996, 19.443], [5.188, 10.328, 23.538], [1.687, 7.886, 23.49], [8.691, 5.074, 23.544], [3.779, 1.678, 15.59], [3.443, 2.83, 19.431], [6.94, 9.18, 23.118], [1.738, 1.426, 19.866], [1.69, 6.516, 22.02], [6.94, 0.148, 21.723], [3.437, 7.926, 21.535], [5.103, 6.651, 19.917], [8.4, 3.974, 15.926], [8.426, 2.758, 15.318], [6.128, 6.855, 17.477], [10.493, 1.756, 17.862], [5.257, 1.528, 19.897], [0.33, 5.733, 12.927], [3.51, 1.462, 17.948], [0.198, 2.568, 15.133], [6.588, 3.165, 14.015], [3.813, 5.524, 16.075], [6.834, 0.429, 14.677], [5.958, 8.068, 15.589], [2.939, 9.073, 14.762], [8.803, 9.749, 12.473]]}, "structure_after_r2SCAN": {"cell_angstrom": [10.5, 10.5, 29.0], "elements": "O Si Si Si O O O Si O O O Si Si O Si O Si Si Si O Si O O Si O O O Si Si O O O O O Si O O Si O O Si O O O O Si O O Si O O O O Si O Si O O O Si Si O O Si O O O O O O O O O O O O O O O Hf O O O Hf O O O Hf O O Hf O Hf O O O O Hf O O O Hf O O Hf O O Hf Hf Hf O O O Hf O Hf O O O O O Hf Hf Hf Hf O O O Hf Hf O O Hf O O O Hf Hf Hf O Hf O O O B O O O O Ag O Ag Ag O Ag Ag Ag B", "tags": "00111100000110111001000110100110001110100111110011010100111110001101111012212111111212121221211121122221122121122121221212122111122212221121222111111111111111", "positions_angstrom": [[3.377, 3.662, 6.133], [4.443, 4.417, 7.117], [7.274, 6.7, 9.202], [3.938, 1.677, 12.072], [9.229, 6.478, 11.717], [3.686, 4.929, 13.54], [4.053, 10.207, 8.582], [3.452, 9.07, 7.579], [10.32, 10.194, 5.947], [0.429, 7.787, 7.23], [9.6, 4.135, 7.445], [5.655, 8.319, 12.326], [4.944, 10.195, 10.004], [0.727, 4.237, 5.49], [3.081, 5.16, 15.048], [4.03, 0.347, 11.168], [9.998, 9.729, 14.883], [1.226, 7.245, 8.579], [0.24, 4.218, 8.563], [2.777, 3.626, 15.527], [5.361, 7.169, 7.062], [0.87, 9.965, 8.402], [9.397, 2.346, 5.456], [9.598, 7.729, 10.736], [0.768, 1.306, 10.222], [4.699, 8.564, 6.675], [8.12, 2.233, 10.739], [9.644, 3.925, 5.858], [10.428, 0.563, 9.077], [9.258, 10.391, 13.558], [8.984, 0.052, 9.581], [4.219, 6.012, 6.994], [7.773, 5.666, 8.089], [6.551, 6.678, 6.07], [1.301, 2.419, 11.266], [4.501, 2.813, 11.052], [9.898, 3.971, 9.912], [0.819, 9.331, 6.902], [4.65, 1.737, 13.498], [2.749, 7.837, 8.417], [1.814, 3.294, 6.336], [8.417, 7.784, 9.603], [2.327, 1.839, 12.356], [7.096, 7.525, 12.411], [6.168, 5.257, 12.791], [4.614, 5.654, 12.452], [6.019, 4.172, 6.725], [0.948, 5.666, 8.675], [7.747, 0.695, 10.399], [6.305, 0.564, 9.695], [9.992, 1.498, 7.824], [9.72, 9.018, 11.716], [1.41, 1.772, 5.926], [3.704, 3.946, 10.21], [2.364, 9.515, 6.451], [7.235, 5.285, 6.58], [5.483, 9.35, 13.554], [2.102, 3.602, 10.473], [0.535, 7.728, 9.985], [9.129, 3.396, 11.211], [7.54, 5.928, 11.976], [4.112, 3.984, 8.642], [5.928, 7.349, 8.589], [10.37, 1.303, 6.242], [6.96, 5.775, 10.462], [10.455, 2.896, 12.078], [1.483, 3.366, 7.934], [7.747, 10.391, 11.816], [5.455, 8.856, 10.775], [8.328, 4.369, 12.216], [4.073, 5.323, 10.947], [8.346, 4.826, 5.463], [5.586, 9.587, 18.89], [4.055, 5.954, 21.415], [11.054, 0.703, 21.412], [9.301, 2.052, 19.57], [7.553, 8.481, 21.225], [5.664, 4.476, 18.618], [0.701, 7.354, 17.38], [4.063, 8.275, 19.212], [10.854, 10.249, 18.463], [5.646, 0.686, 16.043], [2.644, 0.837, 15.836], [11.054, 4.48, 22.801], [1.694, 5.994, 14.835], [9.303, 3.186, 23.172], [9.473, 4.567, 19.104], [2.304, 1.816, 21.695], [9.989, 10.975, 15.888], [5.803, 8.438, 23.181], [4.055, 4.478, 22.798], [2.815, 9.515, 18.306], [5.806, 1.815, 21.695], [7.825, 4.651, 17.043], [2.319, 7.317, 19.65], [2.401, 4.435, 18.882], [4.053, 3.227, 21.212], [9.385, 0.971, 17.716], [7.647, 2.105, 17.634], [2.308, 5.626, 23.232], [4.054, 0.7, 21.409], [9.304, 7.072, 21.712], [2.303, 3.186, 23.166], [9.089, 8.48, 15.387], [10.678, 7.146, 15.576], [9.304, 10.883, 23.229], [11.055, 5.956, 21.42], [7.349, 8.254, 18.835], [11.053, 9.735, 22.808], [2.16, 0.817, 17.746], [0.916, 8.947, 14.671], [5.804, 3.185, 23.167], [11.047, 3.231, 21.214], [5.887, 5.33, 16.842], [5.805, 5.625, 23.231], [11.132, 8.355, 19.029], [11.045, 8.482, 21.226], [9.301, 8.44, 23.187], [9.385, 5.632, 15.537], [7.553, 3.229, 21.212], [4.447, 7.25, 12.565], [9.304, 1.819, 21.698], [7.772, 3.557, 19.009], [5.806, 7.067, 21.709], [7.556, 4.478, 22.8], [9.241, 7.675, 19.453], [7.908, 10.064, 18.06], [5.523, 3.659, 15.781], [6.099, 0.804, 17.961], [4.054, 9.734, 22.804], [7.556, 5.954, 21.417], [2.305, 10.881, 23.226], [0.647, 3.526, 19.16], [5.803, 10.881, 23.227], [2.301, 8.439, 23.179], [9.306, 5.627, 23.233], [4.239, 2.098, 15.466], [4.0, 3.319, 19.146], [7.554, 9.733, 22.807], [2.321, 1.936, 19.588], [2.304, 7.068, 21.709], [7.555, 0.701, 21.412], [4.052, 8.479, 21.224], [5.737, 7.154, 19.618], [8.77, 4.491, 15.998], [9.01, 3.287, 15.44], [6.713, 7.262, 17.195], [11.094, 2.261, 17.593], [5.844, 2.055, 19.598], [0.078, 5.124, 13.311], [4.079, 1.895, 17.696], [0.657, 2.977, 15.169], [7.092, 3.325, 14.092], [4.11, 5.951, 16.047], [7.062, 0.507, 14.327], [6.429, 8.378, 15.335], [3.265, 9.5, 14.37], [8.914, 9.878, 12.349]]}, "run_times": ["melt and quench of 2 cells with the learned potential PET-MAD, 64 runs (158 atoms): 3,214 to 6,331 s each on 4 vCPUs (AMD EPYC, Intel Xeon).", "r²SCAN relaxation, 126 runs (158 atoms): 135 to 856 s each on 16 vCPUs (AMD EPYC, Intel Xeon).", "HSE06 single point, 4 runs (158 atoms): 378 to 540 s each on 16 vCPUs (AMD EPYC)."]}